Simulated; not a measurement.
{"formula": "CsCl", "space_group": "Pm-3m", "property": "the optical frequencies, with the atoms that move in each", "method": {"name": "lattice dynamics at Γ, starting from the crystal as relaxed in rVV10", "program": "VASP 6.6.1", "run_in": "rVV10", "as_run": ["VASP calculated the vibrations at Γ from displacements in rVV10, for the relaxed crystal."], "in_general": "The harmonic frequencies at the zone centre of the primitive cell are calculated in the ground state's own method and magnetic order, for a metal or an insulator. They leave out the longitudinal shift, anharmonicity and the rest of the zone, so they can't show that a crystal is stable. Against 15 or more crystals' measurements, r²SCAN's and HSE06's highest frequency was typically 2 or 3% off, more if soft. Our DFT code gives the force constants, or VASP the forces on displaced atoms, from which our own scripts take them. The scripts impose the crystal's symmetry and the acoustic sum rule, and find the modes."}, "notes": ["VASP calculated the vibrations at Γ from displacements in rVV10, for the relaxed crystal."], "values": {"lowest_optical_vibration_at_Γ_in_cm⁻¹": 105, "highest_vibration_at_Γ_without_the_longitudinal_shift_in_cm⁻¹": 105}, "structure": {"cell": {"a": 4.097}, "sites": [["Cs", "1a", 0, 0, 0], ["Cl", "1b", 0.5, 0.5, 0.5]], "relaxed_in": "rVV10", "starting_structure": "a measured one from the Crystallography Open Database"}, "notes_on_the_results": {"notes": ["Optical vibrations at Γ in cm⁻¹: 105 (×3). Its kinetic energy is 79% Cl and 21% Cs. In a polar crystal these are the transverse frequencies.", "Each element's frequency in cm⁻¹, if one of its atoms moved in every primitive cell, all in step, with the other atoms held, as a root mean square over sites and directions: Cs 48 and Cl 93. The root mean square of all the frequencies at Γ, with the three acoustic ones as zero, is 74 cm⁻¹."]}, "run_times": {"this_calculation": ["VASP, rVV10 forces in one displaced cell for Γ phonons, 2 runs (2 atoms, 128 k-points): 20 to 21 s each on 16 vCPUs (AMD EPYC)."]}}